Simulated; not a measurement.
{"formula": "RbIn(PO4)(OH)", "space_group": "P4_32_12", "property": "elastic stiffness", "method": {"name": "r²SCAN, from the stresses under small strains with the atoms relaxed, at 0 K", "program": "dft", "known_error": "In our tests of r²SCAN on semiconductors and insulators without moments, the bulk modulus was typically 6% from the measured one (167 crystals), and the shear modulus 4%, mostly too high (57)."}, "notes": ["The remaining notes are on the crystal's structure and ground state.", "The gap in r²SCAN is typically 20 to 30% too narrow, by our tests."], "caution": "Some of these results are doubtful; see the notes after them.", "values": {"bulk_modulus_GPa": null, "shear_modulus_GPa": null, "young_modulus_GPa": null, "poisson_ratio": null, "elastically_stable": null, "elastic_constants_GPa": null, "density_g_per_cm3": 4.16}, "measured": ["Measured on RbIn(OH)PO4 (tetragonal): density 4.2 g/cm³ (calculated from X-ray cell)."], "structure": {"cell": {"a": 9.419, "c": 11.254}, "sites": [["Rb", "8b", 0.0169, 0.3148, 0.4561], ["In", "4a", 0.1525, 0.1525, 0], ["In", "4a", 0.5984, 0.5984, 0], ["H", "8b", 0.0513, 0.8815, 0.6544], ["P", "8b", 0.1597, 0.6847, 0.4964], ["O", "8b", 0.0023, 0.3277, 0.0099], ["O", "8b", 0.0118, 0.046, 0.124], ["O", "8b", 0.0372, 0.2795, 0.7182], ["O", "8b", 0.1994, 0.7854, 0.3925], ["O", "8b", 0.225, 0.7486, 0.6109]], "relaxed_in": "r²SCAN", "starting_structure": "a measured one from the Crystallography Open Database"}, "ground_state": {"method": "r²SCAN", "program": "dft", "energy_above_hull_meV_per_atom": 0, "magnetic_order": "none"}, "notes_on_the_results": {"notes": ["A strain of about 1% moves atoms by up to 0.26 Å, too far for the stresses to be taken as linear in it, so there are no reliable elastic constants. The crystal is very soft along that motion, or unstable. Atoms of the site Rb move furthest, one of them roughly along [1−20], under the strain ε₂ = +1%, ε₅ = −1.5% (x along a and y in the plane of a and b).", "A linear fit to the stresses all the same gives, in GPa, C₁₁ = 90.1, C₁₂ = 57.2, C₁₃ = 38.5, C₃₃ = 119, C₄₄ = 39.0, C₆₆ = 50.8 (atoms relaxed under strains of about 1%, x along a and y in the plane of a and b). Hill's mean of those gives a bulk modulus of 63.1 GPa and a shear modulus of 34.2 GPa. These numbers may be far off, and don't count as results."]}, "run_times": {"this_property": ["r²SCAN relaxation in a fixed cell for the elastic constants, 4 runs (72 atoms, 3×3×3 k-mesh): from 65 s to 1.8 min (both of those: 6 steps) on 16 vCPUs, summing to 5.7 min."]}}